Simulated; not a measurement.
{"formula": "RuS3Cl8", "space_group": "P-1", "property": "electric field gradients and quadrupole couplings", "method": {"name": "r²SCAN+rVV10", "program": "dft", "known_error": "In our tests on 74 crystals, 83 quadrupole couplings of various elements lay typically 10% from the measured ones, and within 25% four times in five, though small ones can be far off."}, "notes": ["The gradients are for atoms at rest. Vzz is the tensor's principal value of largest size. A coupling is the size of eQVzz/h, for the isotope's tabulated quadrupole moment Q (Stone, IAEA, INDC(NDS)-0833, 2021). A site's number counts its element's sites in the structure's order.", "The remaining notes are on the crystal's structure and ground state.", "In a crystal of molecules, the gap in r²SCAN+rVV10 was typically 35 to 45% narrower than by G₀W₀ in our tests."], "values": {"sites": {"Ru": {"Vzz_1e21_V_per_m2": -5.97, "asymmetry": 0.15, "isotope": "101Ru", "quadrupole_coupling_size_MHz": 66.4, "highest_NQR_line_MHz": 19.8}, "S1": {"Vzz_1e21_V_per_m2": -30.0, "asymmetry": 0.31, "isotope": "33S", "quadrupole_coupling_size_MHz": 50.3, "highest_NQR_line_MHz": 25.5}, "S2": {"Vzz_1e21_V_per_m2": -30.2, "asymmetry": 0.32, "isotope": "33S", "quadrupole_coupling_size_MHz": 50.7, "highest_NQR_line_MHz": 25.8}, "S3": {"Vzz_1e21_V_per_m2": -28.9, "asymmetry": 0.35, "isotope": "33S", "quadrupole_coupling_size_MHz": 48.5, "highest_NQR_line_MHz": 24.7}, "Cl1": {"Vzz_1e21_V_per_m2": 38.3, "asymmetry": 0.09, "Vzz_axis": "towards a neighbouring S", "isotope": "35Cl", "quadrupole_coupling_size_MHz": 75.7, "highest_NQR_line_MHz": 37.9}, "Cl2": {"Vzz_1e21_V_per_m2": -14.7, "asymmetry": 0.47, "Vzz_axis": "at 89° to its shortest bond (to Ru)", "isotope": "35Cl", "quadrupole_coupling_size_MHz": 29.1, "highest_NQR_line_MHz": 15.1}, "Cl3": {"Vzz_1e21_V_per_m2": 17.5, "asymmetry": 0.17, "Vzz_axis": "towards a neighbouring Ru", "isotope": "35Cl", "quadrupole_coupling_size_MHz": 34.5, "highest_NQR_line_MHz": 17.3}, "Cl4": {"Vzz_1e21_V_per_m2": 36.6, "asymmetry": 0.11, "Vzz_axis": "towards a neighbouring S", "isotope": "35Cl", "quadrupole_coupling_size_MHz": 72.3, "highest_NQR_line_MHz": 36.2}, "Cl5": {"Vzz_1e21_V_per_m2": 37.5, "asymmetry": 0.09, "Vzz_axis": "towards a neighbouring S", "isotope": "35Cl", "quadrupole_coupling_size_MHz": 74.0, "highest_NQR_line_MHz": 37.0}, "Cl6": {"Vzz_1e21_V_per_m2": 38.4, "asymmetry": 0.07, "Vzz_axis": "towards a neighbouring S", "isotope": "35Cl", "quadrupole_coupling_size_MHz": 75.9, "highest_NQR_line_MHz": 38.0}, "Cl7": {"Vzz_1e21_V_per_m2": 39.4, "asymmetry": 0.05, "Vzz_axis": "towards a neighbouring S", "isotope": "35Cl", "quadrupole_coupling_size_MHz": 77.8, "highest_NQR_line_MHz": 38.9}, "Cl8": {"Vzz_1e21_V_per_m2": 38.2, "asymmetry": 0.07, "Vzz_axis": "towards a neighbouring S", "isotope": "35Cl", "quadrupole_coupling_size_MHz": 75.4, "highest_NQR_line_MHz": 37.8}}}, "structure": {"cell": {"a": 7.679, "b": 7.937, "c": 10.717, "alpha": 104.33, "beta": 98.06, "gamma": 108.21}, "sites": [["Ru", "2i", 0.1142, 0.1618, 0.17], ["S", "2i", 0.0246, 0.3831, 0.2832], ["S", "2i", 0.3273, 0.3466, 0.0892], ["S", "2i", 0.333, 0.2042, 0.3451], ["Cl", "2i", 0.0361, 0.5785, 0.1864], ["Cl", "2i", 0.1218, 0.8733, 0.0282], ["Cl", "2i", 0.142, 0.0382, 0.7694], ["Cl", "2i", 0.2157, 0.5552, 0.4604], ["Cl", "2i", 0.2253, 0.0876, 0.4832], ["Cl", "2i", 0.4977, 0.0526, 0.2912], ["Cl", "2i", 0.4736, 0.7623, 0.964], ["Cl", "2i", 0.5084, 0.5758, 0.2436]], "relaxed_in": "r²SCAN+rVV10", "starting_structure": "a calculated one from the Materials Project"}, "ground_state": {"method": "r²SCAN+rVV10", "program": "dft", "energy_above_hull_meV_per_atom": 0, "magnetic_order": "none"}, "notes_on_the_results": {"notes": ["By Löwdin's projections, Cl1's p orbital along the axis of Vzz holds 1.26 electrons, and the two across it 1.93 each on average; Cl6's p orbital along the axis of Vzz holds 1.25 electrons, and the two across it 1.93 each on average; Cl7's p orbital along the axis of Vzz holds 1.25 electrons, and the two across it 1.94 each on average. These counts move charge from anions to cations, so they compare only between sites with like neighbours, and to about 0.03 electron. In our tests such counts followed large changes of a gradient, but not always those of about 10%."]}, "run_times": {"this_property": ["r²SCAN+rVV10 single point with electric field gradients (24 atoms, 75 k-points): 19 s on 16 vCPUs (AMD EPYC).", "r²SCAN+rVV10 single point (24 atoms, 75 k-points): 19 s on 16 vCPUs (AMD EPYC).", "Together these used 10 vCPU-minutes."]}}